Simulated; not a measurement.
{"formula": "LaPd8Au4", "space_group": "I4/mmm", "property": "orbital make-up of the electronic states", "method": {"name": "r²SCAN, with Löwdin's projections of the states", "program": "our DFT code", "known_error": "In our tests on 61 crystals, our DFT code and VASP agreed within 0.05 eV on a centre and 1 point on a share nine times in ten, but another choice of orbitals often changes a share by 10 to 60% of itself, and typically moves a centre by 0.1 eV, or by 0.3 for an early metal's d and 0.7 for a metal's p."}, "notes": ["Our DFT code projects the states on free atoms' orbitals, made orthogonal by Löwdin's method, and our own script averages over energy, so counts and shares are approximate.", "A shell's centre is the mean energy of the middle 80% of its filled states, over all its element's atoms, and its marks are the means around their 10% and 90% points. Its count includes its share of the bonds, so a formally empty shell has one too.", "Energies are from the Fermi level, and states are counted down to −12 eV, or −17 for La 5d. A shell may have gaps between its marks, so its centre is a mean and needn't be a level. Weight in a distant band can pull a mark far out, and the centre too.", "Densities of states are of both spins, and are converged to about 5%, except beside narrow peaks and in dips. Those at the Fermi level are averaged over about 0.1 eV, so beside a steep edge they take in its tail.", "The rest of the states lies in shells that aren't named, such as most elements' outer s, or in no orbital, as between the atoms. Most metals' empty p shells aren't projected on, so their neighbours' counts and shares take in part of that weight.", "The d shell of La is wide enough to take in part of the neighbours' states, so its weight in the filled states and at the Fermi level can be too high.", "The f shell of La is empty in the free atom, so its count is mixed in from other states, and its weight in the filled states and at the Fermi level depends much on the projection.", "These states are calculated without spin–orbit coupling, which would split Au 5d."], "values": {"filled_shells": {"La 5d": {"electrons_per_atom": 1.8, "centre_eV": -2.83, "lower_mark_eV": -5.4, "upper_mark_eV": -0.8}, "La 4f": {"electrons_per_atom": 0.2, "centre_eV": -1.88, "lower_mark_eV": -4.5, "upper_mark_eV": -0.6}, "Pd 4d": {"electrons_per_atom": 9.4, "centre_eV": -1.94, "lower_mark_eV": -4.2, "upper_mark_eV": -0.5}, "Au 5d": {"electrons_per_atom": 9.7, "centre_eV": -4.32, "lower_mark_eV": -5.8, "upper_mark_eV": -1.4}}, "states_at_the_fermi_level_per_eV_per_atom": 0.54, "mean_states_per_eV_per_atom_in_ranges_from_the_fermi_level": {"−1.5 to 0 eV": 1.89, "−0.3 to 0 eV": 1.27, "0 to 0.3 eV": 0.32, "0 to 1.5 eV": 0.31}, "shares_at_the_fermi_level_percent": {"Pd 4d": 66, "Au 5d": 13, "La 5d": 3, "the rest": 18}, "states_at_the_fermi_level_per_eV_per_atom_of_its_element": {"La 5d": 0.22, "La 4f": 0.014, "Pd 4d": 0.58, "Au 5d": 0.22}}, "structure": {"cell": {"a": 9.199, "c": 5.398}, "sites": [["La", "2a", 0, 0, 0], ["Pd", "8i", 0.351, 0, 0], ["Pd", "8j", 0.2827, 0.5, 0], ["Au", "8f", 0.25, 0.25, 0.25]], "relaxed_in": "r²SCAN", "starting_structure": "a calculated one from the Alexandria database"}, "ground_state": {"method": "r²SCAN", "program": "our DFT code", "energy_above_hull_meV_per_atom": 55, "magnetic_order": "none"}, "notes_on_the_results": {"notes": ["Within 1.5 eV of the Fermi level the density of states, per eV and atom and averaged over about 0.1 eV, is highest (2.46) at −0.80 eV. Within 1.5 eV of the Fermi level it is lowest (0.27) at +0.75 eV."]}, "run_times": {"this_property": ["Our DFT code, r²SCAN single point with density of states (13 atoms, 8×8×8 k-mesh, 14×14×14 k-mesh for the density of states): 42 s on 16 vCPUs (Intel Xeon)."]}}